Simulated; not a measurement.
{"material": "amorphous Ti₀.₇Hf₀.₃O₂ on InSb", "family": "amorphous insulators on silicon, germanium and other cubic channels", "design": {"channel": "InSb", "host": "Ti", "guest": "Hf", "share": 0.3, "nitrogen": 0}, "what": "one periodic stack of amorphous Ti₀.₇Hf₀.₃O₂ and InSb(001), with two interfaces", "formula": "Hf18In48Ti42O132Sb40", "method": "A stack is periodic, with two abrupt interfaces on InSb(001), and has no native oxide, interlayer, hydrogen or fixed charge. Both of the channel's faces end in In. The insulator has just enough extra anions to take the electrons of the faces' cut bonds. The insulator was melted and quenched between the faces by the learned potential PET-MAD, with every mass set to 25 u, under restraints that keep the channel whole, its back bonds free of anions, the anions apart and the film unpolarised. Then r²SCAN relaxed it for up to about eight steps at one k-point, with the channel's inner planes held, and lined up the two sides by the potentials at their atoms. The insulator's edges are medians over 6 cells of the glass alone, which PET-MAD quenched and r²SCAN relaxed. They are from PBE0 with 1/ε∞ of exact exchange, in one snapshot of PET-MAD's zero-point and 300 K vibrations. The channel's edges are HSE06's at r²SCAN's lattice, with the valence edge raised as spin–orbit coupling raises r²SCAN's. The code is our DFT code, but for the channel's lattice and spin–orbit shift and the glass's ε∞, which are VASP's.", "check_against_measurements": {"summary": "This method failed its check, against internal photoemission from one group on 12 channels and photoemission from seven groups on silicon. Between channels, a change in the insulator's conduction edge over the channel's valence edge was 0.68 eV off (root mean square), where 0.5 was allowed and predicting no change gives 0.70. A change of insulator was 0.69 eV off for electrons, against 0.64, and 0.87 for holes, against 0.92. Without silica, both were about twice as far off as predicting no change. Against internal photoemission, the conduction edges of insulators other than silica lay 0.5 eV too low on silicon, on average, and 0.5 eV too high on germanium. Barriers for holes were 0.7 eV too high on average, and Al₂O₃'s and HfO₂'s on silicon 0.9 to 2.3 eV too high. Nine of the alloy channels weren't compared, SiGe among them. The channel's gap, which the barrier for electrons subtracts, is unchecked, as are the density, the permittivity and the bonds.", "properties": {}}, "caveats": ["The potential feels no long-range field, and it sets where the ions near the interface end up, and so the interface's dipole. Melting eight pairs again in r²SCAN moved their mean barriers by up to 0.7 eV, and the standard errors leave that out.", "A stack has a gap if r²SCAN gives it over 0.3 eV at its one k-point. The others are averaged in, and the mean is unsound if they are the majority.", "By our own rule, a cell is partly crystallised if its cations' strongest Bragg peak is over half a perfect crystal's. Glassy ones have 0.15 to 0.4 of it, and some lie between.", "The hybrid's gaps of these glasses can miss those of real films by about 2 eV either way. Silica's is 9.9 eV against a measured 8.9 (Afanas'ev and Stesmans, 2000)."], "caution": "Some of these results are doubtful; see the notes after them.", "this_stack": {"electron_barrier_ev": 2.196, "hole_barrier_ev": 2.705, "r2scan_gap_at_one_k_point_ev": 1.053}, "mean_of_all_stacks": {"electron_barrier_ev": 1.978, "hole_barrier_ev": 2.922, "percent_with_a_gap": 100.0}, "partly_crystallised": false, "strongest_bragg_peak_of_the_cations": 0.3, "mean_atom_of_the_channel_faces": {"bonds_to_insulator_anions": 2.188, "bonds_to_insulator_cations": 0.25, "bonds_along_the_face": 0.0, "share_with_under_four_bonds": 0.0}, "largest_force_left_ev_angstrom": 0.065, "quench_ps": 14.1, "structure_from_learned_potential": {"lattice_angstrom": [[13.113, 0.0, 0.0], [0.0, 13.113, 0.0], [0.0, 0.0, 33.48]], "sites_fractional": [["In", 0.9837, 0.973, 0.4916], ["In", 0.2792, 0.2909, 0.4921], ["In", 0.9783, 0.4776, 0.4691], ["In", 0.2528, 0.742, 0.5028], ["In", 0.4298, 0.9766, 0.4941], ["In", 0.7512, 0.2595, 0.4799], ["In", 0.4937, 0.504, 0.4922], ["In", 0.6858, 0.7128, 0.5], ["Sb", 0.1346, 0.3687, 0.4343], ["Sb", 0.3668, 0.1343, 0.4415], ["Sb", 0.1278, 0.8627, 0.4463], ["Sb", 0.368, 0.6282, 0.4426], ["Sb", 0.6112, 0.3792, 0.4395], ["Sb", 0.8699, 0.1091, 0.4418], ["Sb", 0.6075, 0.8762, 0.45], ["Sb", 0.8532, 0.6369, 0.4443], ["In", 0.995, 0.2414, 0.3924], ["In", 0.2431, 0.9968, 0.3935], ["In", 0.9962, 0.7473, 0.3941], ["In", 0.2539, 0.505, 0.3908], ["In", 0.4966, 0.2462, 0.3906], ["In", 0.7393, 0.9876, 0.3941], ["In", 0.498, 0.7498, 0.3944], ["In", 0.7489, 0.5023, 0.3922], ["Sb", 0.125, 0.125, 0.3427], ["Sb", 0.375, 0.375, 0.3427], ["Sb", 0.125, 0.625, 0.3427], ["Sb", 0.375, 0.875, 0.3427], ["Sb", 0.625, 0.125, 0.3427], ["Sb", 0.875, 0.375, 0.3427], ["Sb", 0.625, 0.625, 0.3427], ["Sb", 0.875, 0.875, 0.3427], ["In", 0.0, 0.0, 0.2937], ["In", 0.25, 0.25, 0.2937], ["In", 0.0, 0.5, 0.2937], ["In", 0.25, 0.75, 0.2937], ["In", 0.5, 0.0, 0.2937], ["In", 0.75, 0.25, 0.2937], ["In", 0.5, 0.5, 0.2937], ["In", 0.75, 0.75, 0.2937], ["Sb", 0.125, 0.375, 0.2448], ["Sb", 0.375, 0.125, 0.2448], ["Sb", 0.125, 0.875, 0.2448], ["Sb", 0.375, 0.625, 0.2448], ["Sb", 0.625, 0.375, 0.2448], ["Sb", 0.875, 0.125, 0.2448], ["Sb", 0.625, 0.875, 0.2448], ["Sb", 0.875, 0.625, 0.2448], ["In", 0.0, 0.25, 0.1958], ["In", 0.25, 0.0, 0.1958], ["In", 0.0, 0.75, 0.1958], ["In", 0.25, 0.5, 0.1958], ["In", 0.5, 0.25, 0.1958], ["In", 0.75, 0.0, 0.1958], ["In", 0.5, 0.75, 0.1958], ["In", 0.75, 0.5, 0.1958], ["Sb", 0.125, 0.125, 0.1469], ["Sb", 0.375, 0.375, 0.1469], ["Sb", 0.125, 0.625, 0.1469], ["Sb", 0.375, 0.875, 0.1469], ["Sb", 0.625, 0.125, 0.1469], ["Sb", 0.875, 0.375, 0.1469], ["Sb", 0.625, 0.625, 0.1469], ["Sb", 0.875, 0.875, 0.1469], ["In", 0.0043, 0.9984, 0.0936], ["In", 0.2434, 0.2556, 0.0954], ["In", 0.9987, 0.499, 0.0962], ["In", 0.2377, 0.7618, 0.0962], ["In", 0.5006, 0.9979, 0.0992], ["In", 0.7535, 0.2501, 0.0966], ["In", 0.5007, 0.4976, 0.0978], ["In", 0.742, 0.76, 0.0968], ["Sb", 0.1081, 0.3695, 0.0423], ["Sb", 0.3763, 0.1204, 0.0519], ["Sb", 0.1146, 0.8713, 0.0374], ["Sb", 0.3752, 0.6344, 0.054], ["Sb", 0.6267, 0.3741, 0.0487], ["Sb", 0.8744, 0.1273, 0.0429], ["Sb", 0.619, 0.883, 0.0459], ["Sb", 0.8664, 0.6302, 0.0504], ["In", 0.9588, 0.2623, 0.9826], ["In", 0.2858, 0.9731, 0.0005], ["In", 0.9768, 0.7247, 0.9884], ["In", 0.219, 0.5384, 0.0132], ["In", 0.5203, 0.2227, 0.0043], ["In", 0.736, 0.0122, 0.9929], ["In", 0.4953, 0.7465, 0.9994], ["In", 0.7203, 0.5303, 0.0029], ["O", 0.2165, 0.1931, 0.7042], ["O", 0.1649, 0.4549, 0.5811], ["O", 0.3193, 0.3811, 0.8902], ["O", 0.284, 0.1643, 0.7737], ["O", 0.1113, 0.4426, 0.8111], ["Ti", 0.4239, 0.7161, 0.6668], ["Hf", 0.4639, 0.3326, 0.9061], ["O", 0.8165, 0.737, 0.7331], ["O", 0.9518, 0.5595, 0.7778], ["Ti", 0.8885, 0.7816, 0.5659], ["O", 0.3348, 0.6337, 0.8734], ["O", 0.4526, 0.1978, 0.717], ["O", 0.1616, 0.8168, 0.6627], ["O", 0.8794, 0.3566, 0.4871], ["Ti", 0.7165, 0.1096, 0.6987], ["Ti", 0.9893, 0.6931, 0.7837], ["O", 0.9486, 0.1431, 0.8851], ["O", 0.2092, 0.0148, 0.603], ["Ti", 0.1294, 0.9495, 0.9001], ["O", 0.666, 0.2448, 0.8038], ["Ti", 0.3849, 0.6277, 0.7495], ["O", 0.6205, 0.3291, 0.7351], ["Hf", 0.3697, 0.912, 0.8007], ["O", 0.3565, 0.4242, 0.518], ["Hf", 0.5299, 0.5797, 0.5871], ["O", 0.5037, 0.3781, 0.8454], ["O", 0.5443, 0.6739, 0.8595], ["O", 0.5705, 0.2554, 0.6023], ["Hf", 0.711, 0.195, 0.9215], ["Ti", 0.7576, 0.1591, 0.8289], ["O", 0.6361, 0.1085, 0.8706], ["O", 0.848, 0.6875, 0.6211], ["O", 0.7291, 0.3921, 0.6298], ["Ti", 0.1776, 0.7817, 0.6105], ["O", 0.4361, 0.5806, 0.8013], ["Hf", 0.4739, 0.2159, 0.6507], ["O", 0.7145, 0.8124, 0.8379], ["Hf", 0.973, 0.7554, 0.8724], ["O", 0.9044, 0.8683, 0.5269], ["Ti", 0.3372, 0.0536, 0.5859], ["O", 0.2402, 0.97, 0.7841], ["Ti", 0.8543, 0.9388, 0.6469], ["O", 0.2587, 0.5537, 0.9513], ["O", 0.9505, 0.331, 0.7682], ["Hf", 0.0645, 0.9981, 0.5913], ["Hf", 0.7008, 0.6575, 0.8454], ["Ti", 0.9014, 0.0221, 0.9027], ["O", 0.0074, 0.667, 0.6811], ["Ti", 0.8604, 0.6932, 0.6822], ["O", 0.6716, 0.9063, 0.9061], ["O", 0.5563, 0.9603, 0.8249], ["O", 0.3875, 0.8298, 0.8551], ["O", 0.8947, 0.7861, 0.8062], ["O", 0.3605, 0.0414, 0.8393], ["Ti", 0.6494, 0.6895, 0.7266], ["O", 0.8023, 0.032, 0.8565], ["O", 0.3859, 0.4814, 0.6099], ["O", 0.4498, 0.3036, 0.9616], ["O", 0.2911, 0.0058, 0.7053], ["O", 0.5574, 0.7476, 0.5941], ["Hf", 0.4097, 0.8003, 0.5738], ["O", 0.7631, 0.5138, 0.9436], ["O", 0.5015, 0.153, 0.8051], ["Ti", 0.0719, 0.5722, 0.6505], ["Ti", 0.6986, 0.7374, 0.6143], ["O", 0.6919, 0.6802, 0.7857], ["O", 0.6807, 0.5968, 0.607], ["O", 0.0001, 0.2952, 0.8392], ["O", 0.3894, 0.8649, 0.9793], ["O", 0.7884, 0.3738, 0.7114], ["O", 0.6201, 0.3127, 0.9021], ["O", 0.6953, 0.7014, 0.9085], ["Ti", 0.2117, 0.4712, 0.7743], ["O", 0.427, 0.1819, 0.8885], ["Ti", 0.8811, 0.3663, 0.543], ["O", 0.8935, 0.4328, 0.8734], ["Hf", 0.1729, 0.3255, 0.6747], ["Ti", 0.9368, 0.2841, 0.892], ["O", 0.5701, 0.4415, 0.5639], ["O", 0.1586, 0.481, 0.6711], ["O", 0.984, 0.5238, 0.9328], ["O", 0.0424, 0.0476, 0.5388], ["O", 0.026, 0.1732, 0.7398], ["O", 0.9242, 0.8442, 0.6768], ["O", 0.8335, 0.1718, 0.7048], ["O", 0.9681, 0.2934, 0.573], ["O", 0.9453, 0.0265, 0.6272], ["Ti", 0.4191, 0.6933, 0.8372], ["O", 0.7592, 0.735, 0.5538], ["O", 0.0645, 0.8806, 0.8633], ["O", 0.1387, 0.6466, 0.6101], ["O", 0.3444, 0.3329, 0.6745], ["O", 0.101, 0.6218, 0.9852], ["O", 0.0853, 0.7, 0.9085], ["Ti", 0.5447, 0.227, 0.7595], ["Ti", 0.4216, 0.9782, 0.6983], ["O", 0.0181, 0.3219, 0.6832], ["O", 0.4611, 0.9618, 0.7546], ["O", 0.3746, 0.1702, 0.6116], ["Hf", 0.3848, 0.8438, 0.9178], ["O", 0.6683, 0.5183, 0.8713], ["O", 0.8041, 0.0655, 0.9376], ["O", 0.4364, 0.9837, 0.908], ["O", 0.2877, 0.0824, 0.9543], ["O", 0.8698, 0.1513, 0.797], ["O", 0.6747, 0.5497, 0.7261], ["O", 0.3485, 0.0703, 0.5327], ["O", 0.7852, 0.8612, 0.9754], ["O", 0.6022, 0.453, 0.7921], ["Ti", 0.3338, 0.0788, 0.9057], ["O", 0.154, 0.2705, 0.621], ["O", 0.8379, 0.5601, 0.6784], ["O", 0.201, 0.0621, 0.8787], ["O", 0.0535, 0.683, 0.8294], ["Ti", 0.0645, 0.571, 0.5604], ["O", 0.6971, 0.7322, 0.6705], ["O", 0.0786, 0.9621, 0.7151], ["O", 0.4746, 0.7218, 0.9349], ["Ti", 0.321, 0.5221, 0.9056], ["Hf", 0.4145, 0.4758, 0.6724], ["O", 0.6448, 0.2082, 0.6703], ["Ti", 0.0592, 0.8317, 0.7], ["O", 0.8938, 0.7097, 0.9334], ["Ti", 0.1103, 0.5804, 0.9297], ["Ti", 0.6077, 0.962, 0.7691], ["O", 0.0056, 0.4649, 0.5317], ["O", 0.8529, 0.6372, 0.863], ["O", 0.4437, 0.8489, 0.6815], ["Hf", 0.8212, 0.5309, 0.6194], ["O", 0.3985, 0.6325, 0.5578], ["O", 0.8338, 0.2742, 0.9393], ["O", 0.0219, 0.9871, 0.931], ["O", 0.2158, 0.2469, 0.844], ["Ti", 0.6886, 0.9453, 0.8569], ["O", 0.64, 0.8408, 0.7467], ["O", 0.3374, 0.7482, 0.6249], ["Ti", 0.5, 0.0908, 0.85], ["O", 0.7864, 0.43, 0.8024], ["O", 0.0645, 0.7634, 0.7466], ["O", 0.4213, 0.9426, 0.5904], ["O", 0.7465, 0.2858, 0.5432], ["O", 0.1783, 0.2675, 0.5366], ["Hf", 0.9431, 0.4371, 0.8131], ["O", 0.3826, 0.7584, 0.7848], ["O", 0.3027, 0.4332, 0.8141], ["Ti", 0.209, 0.3848, 0.8521], ["O", 0.9769, 0.673, 0.5514], ["O", 0.582, 0.6111, 0.5233], ["O", 0.5973, 0.6166, 0.9811], ["O", 0.5128, 0.6862, 0.7232], ["O", 0.1867, 0.6051, 0.5317], ["O", 0.6302, 0.0921, 0.7434], ["O", 0.2474, 0.5977, 0.7619], ["Ti", 0.9959, 0.2003, 0.7953], ["Ti", 0.7781, 0.8108, 0.9268], ["Ti", 0.7685, 0.8123, 0.7824], ["O", 0.3412, 0.6261, 0.6926], ["Ti", 0.6724, 0.3434, 0.6783], ["O", 0.2383, 0.879, 0.9216], ["O", 0.7828, 0.2594, 0.8646], ["O", 0.1732, 0.496, 0.8871], ["Ti", 0.9347, 0.2688, 0.7181], ["Hf", 0.1733, 0.0619, 0.7384], ["O", 0.7969, 0.8641, 0.6071], ["Ti", 0.4633, 0.4391, 0.797], ["O", 0.0304, 0.3005, 0.9296], ["Ti", 0.8623, 0.5448, 0.9089], ["O", 0.4877, 0.0654, 0.6652], ["O", 0.4318, 0.3155, 0.7718], ["Ti", 0.6556, 0.3442, 0.582], ["O", 0.5, 0.603, 0.6476], ["O", 0.539, 0.3851, 0.6668], ["Ti", 0.1075, 0.3233, 0.5752], ["O", 0.8728, 0.8735, 0.8925], ["O", 0.8114, 0.4685, 0.5645], ["O", 0.1028, 0.1033, 0.8022], ["O", 0.2493, 0.8042, 0.5621], ["Ti", 0.3249, 0.2539, 0.7352], ["O", 0.7458, 0.9928, 0.6744], ["O", 0.402, 0.8283, 0.513], ["O", 0.4637, 0.4966, 0.9165], ["O", 0.0542, 0.8463, 0.5925], ["Hf", 0.6643, 0.3794, 0.8446], ["Ti", 0.2299, 0.1177, 0.8245], ["O", 0.9823, 0.5207, 0.6132], ["Hf", 0.5756, 0.6088, 0.9214], ["O", 0.7392, 0.956, 0.7901], ["Ti", 0.713, 0.4378, 0.7535], ["Hf", 0.2994, 0.5115, 0.5621], ["O", 0.639, 0.1486, 0.9713], ["O", 0.2289, 0.3689, 0.738], ["O", 0.425, 0.4923, 0.736]]}, "structure_after_r2scan": {"lattice_angstrom": [[13.113, 0.0, 0.0], [0.0, 13.113, 0.0], [0.0, 0.0, 33.48]], "sites_fractional": [["In", 0.9921, 0.9758, 0.4912], ["In", 0.2965, 0.2886, 0.4936], ["In", 0.9831, 0.4807, 0.4669], ["In", 0.264, 0.7427, 0.5033], ["In", 0.4487, 0.9748, 0.4923], ["In", 0.7599, 0.2583, 0.481], ["In", 0.4986, 0.5088, 0.4911], ["In", 0.7055, 0.7122, 0.4987], ["Sb", 0.1427, 0.3677, 0.4373], ["Sb", 0.3735, 0.1314, 0.4412], ["Sb", 0.1345, 0.8623, 0.447], ["Sb", 0.3722, 0.63, 0.4422], ["Sb", 0.6158, 0.3766, 0.4412], ["Sb", 0.8755, 0.1093, 0.4417], ["Sb", 0.6187, 0.8748, 0.4501], ["Sb", 0.8579, 0.6365, 0.4413], ["In", 0.9999, 0.2448, 0.3931], ["In", 0.2448, 0.9983, 0.3938], ["In", 0.0019, 0.7522, 0.3935], ["In", 0.2546, 0.5048, 0.3908], ["In", 0.4987, 0.2481, 0.3905], ["In", 0.7428, 0.9907, 0.3936], ["In", 0.5024, 0.7532, 0.3943], ["In", 0.7477, 0.4999, 0.3917], ["Sb", 0.125, 0.125, 0.3427], ["Sb", 0.375, 0.375, 0.3427], ["Sb", 0.125, 0.625, 0.3427], ["Sb", 0.375, 0.875, 0.3427], ["Sb", 0.625, 0.125, 0.3427], ["Sb", 0.875, 0.375, 0.3427], ["Sb", 0.625, 0.625, 0.3427], ["Sb", 0.875, 0.875, 0.3427], ["In", 0.0, 0.0, 0.2937], ["In", 0.25, 0.25, 0.2937], ["In", 0.0, 0.5, 0.2937], ["In", 0.25, 0.75, 0.2937], ["In", 0.5, 0.0, 0.2937], ["In", 0.75, 0.25, 0.2937], ["In", 0.5, 0.5, 0.2937], ["In", 0.75, 0.75, 0.2937], ["Sb", 0.125, 0.375, 0.2448], ["Sb", 0.375, 0.125, 0.2448], ["Sb", 0.125, 0.875, 0.2448], ["Sb", 0.375, 0.625, 0.2448], ["Sb", 0.625, 0.375, 0.2448], ["Sb", 0.875, 0.125, 0.2448], ["Sb", 0.625, 0.875, 0.2448], ["Sb", 0.875, 0.625, 0.2448], ["In", 0.0, 0.25, 0.1958], ["In", 0.25, 0.0, 0.1958], ["In", 0.0, 0.75, 0.1958], ["In", 0.25, 0.5, 0.1958], ["In", 0.5, 0.25, 0.1958], ["In", 0.75, 0.0, 0.1958], ["In", 0.5, 0.75, 0.1958], ["In", 0.75, 0.5, 0.1958], ["Sb", 0.125, 0.125, 0.1469], ["Sb", 0.375, 0.375, 0.1469], ["Sb", 0.125, 0.625, 0.1469], ["Sb", 0.375, 0.875, 0.1469], ["Sb", 0.625, 0.125, 0.1469], ["Sb", 0.875, 0.375, 0.1469], ["Sb", 0.625, 0.625, 0.1469], ["Sb", 0.875, 0.875, 0.1469], ["In", 0.0049, 0.9989, 0.0939], ["In", 0.2461, 0.2527, 0.0953], ["In", 0.0013, 0.4956, 0.0971], ["In", 0.2413, 0.7593, 0.0965], ["In", 0.5027, 0.9961, 0.0989], ["In", 0.7562, 0.2477, 0.0967], ["In", 0.5042, 0.4942, 0.0982], ["In", 0.7438, 0.759, 0.0972], ["Sb", 0.1144, 0.3725, 0.0418], ["Sb", 0.3799, 0.1196, 0.0512], ["Sb", 0.119, 0.8716, 0.0389], ["Sb", 0.3827, 0.6339, 0.0543], ["Sb", 0.6316, 0.3738, 0.0484], ["Sb", 0.8799, 0.1278, 0.0435], ["Sb", 0.6237, 0.8817, 0.045], ["Sb", 0.8686, 0.6257, 0.0527], ["In", 0.9688, 0.2674, 0.9853], ["In", 0.2915, 0.9692, 0.0009], ["In", 0.9867, 0.7238, 0.9947], ["In", 0.2258, 0.5421, 0.0131], ["In", 0.5289, 0.2198, 0.0049], ["In", 0.7478, 0.0088, 0.9933], ["In", 0.5022, 0.7439, 0.999], ["In", 0.7278, 0.5285, 0.0022], ["O", 0.2312, 0.1921, 0.7055], ["O", 0.1716, 0.4472, 0.5761], ["O", 0.3301, 0.3783, 0.8913], ["O", 0.3041, 0.1626, 0.7735], ["O", 0.1277, 0.4445, 0.8121], ["Ti", 0.4419, 0.71, 0.6654], ["Hf", 0.4764, 0.3322, 0.9069], ["O", 0.8396, 0.7355, 0.734], ["O", 0.9671, 0.5573, 0.7782], ["Ti", 0.903, 0.7818, 0.5657], ["O", 0.3485, 0.6319, 0.8735], ["O", 0.474, 0.1967, 0.7175], ["O", 0.1827, 0.8155, 0.6627], ["O", 0.8864, 0.3585, 0.4859], ["Ti", 0.7382, 0.1075, 0.7006], ["Ti", 0.0068, 0.6909, 0.7794], ["O", 0.9575, 0.144, 0.8874], ["O", 0.2288, 0.022, 0.6008], ["Ti", 0.1438, 0.9511, 0.8993], ["O", 0.6871, 0.2446, 0.8058], ["Ti", 0.4017, 0.6252, 0.7501], ["O", 0.6385, 0.3306, 0.7375], ["Hf", 0.3884, 0.91, 0.8007], ["O", 0.3717, 0.4234, 0.52], ["Hf", 0.5613, 0.5856, 0.5835], ["O", 0.5176, 0.3751, 0.846], ["O", 0.5598, 0.6778, 0.859], ["O", 0.6005, 0.2524, 0.6047], ["Hf", 0.725, 0.1963, 0.924], ["Ti", 0.776, 0.1592, 0.8321], ["O", 0.6544, 0.1079, 0.8721], ["O", 0.8664, 0.689, 0.622], ["O", 0.7471, 0.3956, 0.634], ["Ti", 0.1952, 0.7773, 0.6107], ["O", 0.452, 0.5781, 0.8023], ["Hf", 0.5019, 0.2101, 0.652], ["O", 0.736, 0.8098, 0.8389], ["Hf", 0.9905, 0.7611, 0.8638], ["O", 0.917, 0.8705, 0.5275], ["Ti", 0.3601, 0.0544, 0.5861], ["O", 0.2595, 0.969, 0.7841], ["Ti", 0.8748, 0.9405, 0.6465], ["O", 0.2711, 0.5562, 0.9519], ["O", 0.9638, 0.3312, 0.7724], ["Hf", 0.0852, 0.998, 0.5903], ["Hf", 0.721, 0.6545, 0.8475], ["Ti", 0.9151, 0.0218, 0.904], ["O", 0.0253, 0.6674, 0.6811], ["Ti", 0.8808, 0.6931, 0.6828], ["O", 0.6896, 0.9007, 0.9083], ["O", 0.5752, 0.958, 0.8258], ["O", 0.3983, 0.8284, 0.8552], ["O", 0.9151, 0.7827, 0.8058], ["O", 0.3817, 0.0398, 0.8382], ["Ti", 0.668, 0.687, 0.7274], ["O", 0.8193, 0.0243, 0.8581], ["O", 0.3674, 0.4691, 0.6165], ["O", 0.4576, 0.2975, 0.9615], ["O", 0.3139, 0.0054, 0.7053], ["O", 0.5789, 0.7511, 0.5937], ["Hf", 0.4261, 0.7988, 0.5738], ["O", 0.786, 0.5024, 0.9457], ["O", 0.522, 0.1517, 0.8056], ["Ti", 0.0875, 0.5708, 0.6505], ["Ti", 0.7192, 0.7428, 0.6158], ["O", 0.7119, 0.6782, 0.7869], ["O", 0.7024, 0.6006, 0.6082], ["O", 0.0213, 0.2965, 0.8423], ["O", 0.3944, 0.8617, 0.9795], ["O", 0.808, 0.3701, 0.7155], ["O", 0.633, 0.3126, 0.9039], ["O", 0.7085, 0.697, 0.9094], ["Ti", 0.2297, 0.4707, 0.7758], ["O", 0.4446, 0.1804, 0.8884], ["Ti", 0.8974, 0.3667, 0.5417], ["O", 0.9175, 0.4368, 0.8767], ["Hf", 0.1852, 0.3246, 0.6773], ["Ti", 0.9523, 0.2885, 0.894], ["O", 0.5888, 0.4404, 0.569], ["O", 0.1719, 0.48, 0.672], ["O", 0.0041, 0.515, 0.9404], ["O", 0.0587, 0.0453, 0.538], ["O", 0.0425, 0.178, 0.743], ["O", 0.9428, 0.845, 0.6762], ["O", 0.8548, 0.1672, 0.7086], ["O", 0.9901, 0.2925, 0.5684], ["O", 0.9655, 0.0269, 0.6264], ["Ti", 0.4339, 0.6929, 0.8374], ["O", 0.7758, 0.7317, 0.5536], ["O", 0.0786, 0.8875, 0.8608], ["O", 0.157, 0.6411, 0.61], ["O", 0.3575, 0.3294, 0.6797], ["O", 0.1188, 0.637, 0.9844], ["O", 0.0785, 0.6915, 0.9052], ["Ti", 0.5635, 0.226, 0.7604], ["Ti", 0.4435, 0.9727, 0.698], ["O", 0.0319, 0.3251, 0.6868], ["O", 0.4814, 0.958, 0.7546], ["O", 0.4013, 0.1679, 0.6134], ["Hf", 0.3905, 0.8425, 0.9178], ["O", 0.6762, 0.5185, 0.8729], ["O", 0.8176, 0.0655, 0.9389], ["O", 0.4458, 0.9811, 0.9091], ["O", 0.2986, 0.0792, 0.9548], ["O", 0.8897, 0.1485, 0.8011], ["O", 0.6964, 0.5473, 0.7277], ["O", 0.3816, 0.0707, 0.5336], ["O", 0.804, 0.8613, 0.9773], ["O", 0.6189, 0.4517, 0.794], ["Ti", 0.3487, 0.0805, 0.9068], ["O", 0.1675, 0.2665, 0.6241], ["O", 0.857, 0.5593, 0.679], ["O", 0.2218, 0.0596, 0.8785], ["O", 0.0778, 0.6868, 0.8235], ["Ti", 0.0772, 0.5698, 0.5595], ["O", 0.7159, 0.7321, 0.6715], ["O", 0.0981, 0.9657, 0.7136], ["O", 0.4825, 0.723, 0.9344], ["Ti", 0.3306, 0.5208, 0.9058], ["Hf", 0.4274, 0.472, 0.6722], ["O", 0.6694, 0.2091, 0.673], ["Ti", 0.0792, 0.8358, 0.6986], ["O", 0.8919, 0.6907, 0.9452], ["Ti", 0.1215, 0.5817, 0.9303], ["Ti", 0.6268, 0.9601, 0.7701], ["O", 0.0046, 0.4765, 0.5293], ["O", 0.8716, 0.64, 0.8663], ["O", 0.4635, 0.8431, 0.6811], ["Hf", 0.8393, 0.5311, 0.6206], ["O", 0.4178, 0.6254, 0.5603], ["O", 0.8472, 0.2753, 0.9422], ["O", 0.0385, 0.9883, 0.9308], ["O", 0.2342, 0.245, 0.8436], ["Ti", 0.7048, 0.94, 0.8596], ["O", 0.6591, 0.8363, 0.7478], ["O", 0.3541, 0.745, 0.6249], ["Ti", 0.5179, 0.0898, 0.8506], ["O", 0.8028, 0.4342, 0.8068], ["O", 0.0846, 0.7662, 0.7445], ["O", 0.4357, 0.9383, 0.593], ["O", 0.7645, 0.2822, 0.5437], ["O", 0.2079, 0.252, 0.5406], ["Hf", 0.9612, 0.439, 0.8163], ["O", 0.4035, 0.7562, 0.7848], ["O", 0.3182, 0.4307, 0.8156], ["Ti", 0.2218, 0.3811, 0.853], ["O", 0.9947, 0.6774, 0.5523], ["O", 0.6, 0.6088, 0.5217], ["O", 0.6069, 0.6146, 0.9793], ["O", 0.5334, 0.6794, 0.7226], ["O", 0.2006, 0.6044, 0.5323], ["O", 0.6507, 0.0898, 0.7448], ["O", 0.2653, 0.5977, 0.7623], ["Ti", 0.0151, 0.1996, 0.7979], ["Ti", 0.7992, 0.8002, 0.9303], ["Ti", 0.7853, 0.8098, 0.7829], ["O", 0.3603, 0.6237, 0.6928], ["Ti", 0.6892, 0.3453, 0.6812], ["O", 0.2429, 0.8706, 0.9219], ["O", 0.7987, 0.2622, 0.8672], ["O", 0.185, 0.4955, 0.8884], ["Ti", 0.9481, 0.2725, 0.7219], ["Hf", 0.1955, 0.0616, 0.7383], ["O", 0.8138, 0.8645, 0.6072], ["Ti", 0.4793, 0.4376, 0.7976], ["O", 0.0447, 0.2979, 0.9319], ["Ti", 0.8852, 0.5506, 0.9155], ["O", 0.517, 0.0607, 0.6674], ["O", 0.4492, 0.3128, 0.7723], ["Ti", 0.6814, 0.3452, 0.5842], ["O", 0.5112, 0.5939, 0.6435], ["O", 0.5529, 0.3792, 0.6685], ["Ti", 0.1295, 0.3119, 0.5762], ["O", 0.894, 0.8622, 0.897], ["O", 0.8199, 0.4571, 0.568], ["O", 0.1222, 0.1021, 0.8031], ["O", 0.2665, 0.8011, 0.5625], ["Ti", 0.3453, 0.2559, 0.7342], ["O", 0.7665, 0.9931, 0.6742], ["O", 0.4157, 0.8284, 0.5138], ["O", 0.4738, 0.4941, 0.9171], ["O", 0.0761, 0.8469, 0.5929], ["Hf", 0.6783, 0.379, 0.847], ["Ti", 0.2515, 0.1158, 0.8231], ["O", 0.9981, 0.5204, 0.6125], ["Hf", 0.5821, 0.6105, 0.9197], ["O", 0.7584, 0.9522, 0.7899], ["Ti", 0.733, 0.4376, 0.7569], ["Hf", 0.3122, 0.5091, 0.5645], ["O", 0.6497, 0.1479, 0.9725], ["O", 0.2415, 0.3667, 0.7403], ["O", 0.4382, 0.4894, 0.7377]]}, "definitions": "The barrier for holes is the channel's valence edge less the insulator's, and that for electrons is the insulator's conduction edge less the channel's. By our own rule, the glass's valence edge passes over one filled level for every 20 anions, which in oxides usually puts it 0.2 to 0.7 eV under the highest, and with nitrogen can put it further. Its conduction edge passes over up to as many empty levels that are spread over fewer than ten atoms.", "notes_on_the_results": {"caveats": ["The channel has next to no gap in this calculation, and any that the real one has would lower the barrier for electrons."]}, "run_times": ["r²SCAN and HSE06 on the channel's crystal in our DFT code (8 atoms): 59 s on 16 vCPUs (AMD EPYC).", "melt, quench and vibrations of the glass with PET-MAD, 6 runs (102 atoms): 1,561 to 2,541 s each on 4 vCPUs (AMD EPYC).", "r²SCAN relaxation of the glass in our DFT code, 6 runs (102 atoms): 176 to 588 s each on 16 vCPUs (AMD EPYC).", "levels of the glass in our DFT code, once with HSE06 and twice with dielectric-dependent PBE0, 6 runs (102 atoms): 340 to 670 s each on 16 vCPUs (AMD EPYC).", "melt and quench of the insulator on the channel with PET-MAD, 10 runs (280 atoms): 1,300 to 1,727 s each on 16 vCPUs (AMD EPYC, Intel Xeon).", "r²SCAN relaxation of the stack in our DFT code, 10 runs (280 atoms): 695 to 1,142 s each on 16 vCPUs (AMD EPYC, Intel Xeon)."]}